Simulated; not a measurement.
{"formula": "Sn2P2Se6", "space_group": "P2_1/c", "property": "point defect", "of": {"defect": "Br on Se's site", "site": ["Se", "4e", 0.1048, 0.1881, 0.9412]}, "method": {"name": "r²SCAN+rVV10 supercell at one k-point, searched from several starting structures in PBEsol, corrected for its size, and set against HSE06's band edges", "program": "VASP 6.6.1, with our DFT code for the band edges and the permittivity, and pydefect 0.10.1 for the correction"}, "notes": ["Charges from +1 to −1 were calculated, in a supercell of 60 atoms whose images lie 10.3 Å apart. There, at one mean-value k-point, away from Γ, VASP relaxed 13 defect structures with PBEsol, and then, with r²SCAN+rVV10, the best at each charge that the defect held. A relaxation stops, often at its first step in the second functional, once it is predicted to gain under 4 meV more in the first or 8 meV in the second, and that gain is counted. One that runs out of steps may have up to 50 meV left. The size correction (after Kumagai and Oba) uses a static permittivity of 29 to 60 by axis. Of three sites it is on the one that is lowest at a charge of +1, by 0.10 and 0.25 eV in PBEsol. Its other charges were started only there, and on another site its levels may differ.", "Br₂ is taken as no richer than at 1000 K and 1 bar, and all else is at 0 K.", "Only the nearest neighbours are listed, so longer bonds may be left out.", "The remaining notes are on the crystal's structure and ground state.", "The gap in r²SCAN+rVV10 is typically 20 to 30% too narrow, by our tests."], "caution": "Some of these results are doubtful; see the notes after them.", "structure": {"cell": {"a": 6.852, "b": 7.673, "c": 11.909, "beta": 124.36}, "sites": [["Sn", "4e", 0.2482, 0.128, 0.2891], ["P", "4e", 0.1224, 0.6062, 0.0673], ["Se", "4e", 0.1048, 0.1881, 0.9412], ["Se", "4e", 0.2912, 0.6985, 0.9646], ["Se", "4e", 0.3783, 0.0065, 0.7669]], "relaxed_in": "r²SCAN+rVV10", "starting_structure": "a measured one from the Crystallography Open Database"}, "values": {"host_band_gap_eV": 1.71, "stable_charges": [1, -1], "transition_levels": [{"charges": "+1/-1", "above_valence_band_eV": 0.97, "below_conduction_band_eV": 0.74}], "formation_energy_with_fermi_level_at_valence_band_top_eV": {"+1": 0.18, "0": 1.47, "-1": 2.12}, "formation_energy_with_fermi_level_in_mid_gap_eV": 1.04, "growth_for_these_energies": {"favours_the_defect": "most", "chemical_potentials_from_elements_at_0_K_eV": {"Br": -1.08, "Se": -0.2}, "in_equilibrium_with": ["the phases into which the crystal would decompose, in its place", "Br₂ gas at 1000 K and 1 bar", "elemental P", "solid SnSe₂ from the Materials Project", "solid SnP₂Se₆ (structure by analogy)"]}, "capture_of_a_carrier": {"charge_before": 0, "captures": "electron", "zero_phonon_line_eV": 1.06, "relaxation_energy_eV": 0.94, "mean_phonon_energy_meV": 15, "huang_rhys_factor": 64.7, "classical_barrier_to_nonradiative_capture_eV": 0.0, "emission_peak_if_radiative_eV": null, "emission_width_at_300_K_eV": null}}, "ground_state": {"method": "r²SCAN+rVV10", "program": "our DFT code", "energy_above_hull_meV_per_atom": 12, "magnetic_order": "none"}, "notes_on_the_results": {"notes": ["Aligned by the mean electrostatic potential, HSE06's valence-band top lies 0.19 eV below r²SCAN+rVV10's, and its conduction-band bottom 0.17 eV above r²SCAN+rVV10's, whose gap is 1.35 eV with the supercell's settings. These values leave out spin–orbit coupling, which narrows the ground state's gap by 0.03 eV. Unless it is said below, a deep level stays put while those edges move, so its depth changes by that edge's shift.", "The level (+1/−1) takes more than one electron at once (negative U), and there the charge 0 lies 0.32 eV higher.", "At a charge of +1, it has 1 P at 2.25 Å, where Se had 1 P at 2.18 Å. At a charge of −1, it has 2 Sn at 2.71 to 3.14 Å, where Se had 1 P at 2.18 Å and 1 Sn at 2.87 Å (of which 1 P is now 3.83 Å away), and one P atom has moved 1.5 Å away from the defect's site.", "These energies put the crystal 12 meV per atom above its competing phases of other formulas, which is within the functional's error, so it is taken as level with them, which narrows the chemical potentials' range or fixes them.", "At a charge of 0 the defect can capture an electron from the conduction-band bottom, which frees 1.06 eV. The atoms then move, by 17.2 amu^½ Å in mass-weighted distance, and give 0.94 eV to phonons, so the emission peaks at 0.12 eV. Of that relaxation, 0.12 eV is the correction for the cell's size, mostly for the ions' polarisation beyond it. The motion and its forces are only those within the cell. By the forces that set off that motion, the phonons' mean energy is 15 meV, and so the Huang–Rhys factor is 65. That makes the band 0.28 eV wide at half its height in the cold, and 0.53 eV at 300 K. The two states' parabolas cross 0.00 eV up, which is the classical barrier to capture without light. Any error in HSE06's gap passes into these energies. This capture is at the level (0/−1), 0.65 eV above the valence-band top and 1.06 eV below the conduction-band bottom. That isn't among the levels above, since the state at a charge of 0 misses being stable by 0.32 eV where it comes nearest. In that state, with one unpaired electron and 63% of the atoms' spin on one P and one Br, it has 1 P at 2.72 Å and 1 Sn at 2.97 Å, where Se had 1 P at 2.18 Å and 1 Sn at 2.87 Å, and lies 0.4 Å off the site. Stiff modes rule the phonons' mean energy, so the Huang–Rhys factor is a lower bound. By these energies so much of what the capture frees goes to phonons that it would hardly give light, so its peak and width are only for information. In our tests in GaN, this method's emission peaks were 0.15 to 0.9 eV too low.", "Another form of this crystal is 2 meV per atom lower, so this one may be unstable to a distortion that this supercell can't hold."], "on_the_method": {"known_error": "Twenty donors' levels were 0.15 eV from measured ones on average, but the seven deeper than 0.1 eV were 0.4 off and the worst 1.4; formation energies were 0.5 eV off for Schottky and Frenkel pairs, nearly all in halides, and a like calculation of neutral oxygen vacancies was 0.8 eV off."}}, "run_times": {"this_property": ["Our DFT code, r²SCAN single point (20 atoms, 24 k-points): 20 s on 4 vCPUs (AMD EPYC).", "Our DFT code, r²SCAN single point (20 atoms, 72 k-points): 13 s on 16 vCPUs (AMD EPYC).", "Our DFT code, r²SCAN single point with band energies, 3 runs (20 atoms, 24 k-points): from 14 s (bands at 44 k-points) to 22 s (bands at 71 k-points) on 16 vCPUs (AMD EPYC), summing to 52 s.", "Our DFT code, HSE06 single point with band energies (20 atoms, 36 k-points, bands at 6 k-points): 5.8 min on 32 vCPUs (AMD EPYC).", "Our DFT code, r²SCAN single point with band energies (20 atoms, 36 k-points, bands at 4 k-points): 24 s on 4 vCPUs (AMD EPYC).", "Our DFT code, r²SCAN DFPT Γ-point phonons, permittivity and Born charges with their ground state (20 atoms, 36 k-points, further k-points of its own for the field's response): 3.4 min on 16 vCPUs (AMD EPYC).", "Our DFT code, r²SCAN DFPT Γ-point phonons with their ground state (20 atoms, 120 k-points): 3.2 min on 16 vCPUs (AMD EPYC).", "pydefect, finite-size charge corrections, 31 runs: 2 to 3 s each on 4 vCPUs, summing to 70 s.", "Its runs, timed or not, include those on the perfect crystal, and any on an element, but not those behind its hull of competing phases."]}}